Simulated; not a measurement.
{"title": "Infrared bands of the groups that end hydroxylated monoclinic HfO₂(-111), with 2.3 terminal OH and 2.3 bridging OH per nm²", "sort": "a face's ending", "surface": "hydroxylated monoclinic HfO₂(-111), with 2.3 terminal OH and 2.3 bridging OH per nm²", "series": [{"series": "faces that are ended with OH", "what_changes": "the surface", "here": "hydroxylated monoclinic HfO₂(-111), with 2.3 terminal OH and 2.3 bridging OH per nm²"}], "method": {"structures": "The slab was cut from the bulk crystal, with 3 trilayers, of which the lowest is held. Water was split on it, at places that were sought with the learned potential PET-MAD and ranked in r²SCAN+rVV10. Its back has the same ending, which is held too. A terminal OH can lean over to bridge two Hf at almost no change of energy, so an adsorbate can move it. On the like face of ZrO₂ every OH is bridging. r²SCAN+rVV10 in our DFT code relaxed the slab. The periodic cell is 11.87 by 12.09 Å at 114°, with about 10 Å of vacuum along z. For this record each method relaxed all but the 45 held atoms again, in that same cell, by our quasi-Newton optimiser on VASP's forces, to 0.015 eV/Å unless a doubt says otherwise.", "dft": "Plane-wave PAW DFT in VASP 6.6.1, with a cutoff of 520 eV, the Γ point alone, Gaussian smearing of 0.01 eV, a dipole correction, and no spin unless a note says so. A value is r²SCAN+rVV10's unless it names another method.", "vibrations": "Each method's force constants are from central differences of its forces, at ±0.03 Å, or ±0.015 Å for an H on C, N, O, F or another H. Only the atoms whose positions are listed move: the top's ending groups, and usually the atoms that hold them. The others are held in place, and atoms that a translation of the slab relates share their constants.", "bands": "A band gathers nearby modes with one assignment, and gives their summed intensity and their mean wavenumber, weighted by the intensities of r²SCAN+rVV10's modes. Another method's modes, and those with every moving H replaced by D, are matched by overlap, and left out where that is poor. Modes under 300 cm⁻¹ aren't given, nor the slab's own, nor most that are dark because like groups move out of phase. A band's coupling is the kinetic energy that the held neighbours would have as free masses, as a share of its own. It's stated from 4%, where the band is less sure, and the band is left out from 8%, or from 30% for a ligand's own motion. Some that are given still lie among the slab's own phonons, and would mix with them.", "assignments": "Our code makes the assignments, by each bond's share of the potential energy and the bends' kinetic energies. Shares are rough for bends, and for bonds in a ring or a bridge, so a name with a share under half is unsure too. “On” lists a group's bonded neighbours, and a dash says nothing of a bond's order. Symmetric and antisymmetric compare a bridge's bonds to like atoms, and otherwise the like bonds of the atom that is named first. A group is called hydrogen-bonded if its H points towards a C, N, O or F within 2.2 Å, and weakly so within 2.6 Å. Those limits are 2.3 and 2.9 Å for a heavier chalcogen or halogen, and 1.8 and 2.05 Å for a hydride. A force constant is the Cartesian one between the bond's two atoms, along the bond, and not a valence one.", "intensities": "An intensity is the usual double-harmonic one, per mole of cells, for only the named directions of the field. The normal one is from the slope of the whole cell's dipole, so it includes the slab's screening, and is that for a field in the vacuum. The in-plane one sums both directions, from PBEsol's Born charges by perturbation theory, with no dipole correction. These are rough on so few k-points, and what their sum misses zero by is taken off the slab's own heavy atoms.", "anharmonicity": "“With anharmonicity” is an estimate for stretches of H, which takes each bond as a Morse oscillator whose exponent is from DFT's forces at ±0.06 Å, with one exponent for all of a carbon's H. It's rough for hydrogen-bonded groups."}, "known_errors": ["Against 27 measured bands of groups on oxides and nitrides, mostly as powders or films, r²SCAN+rVV10's wavenumbers (with anharmonicity for stretches of H, and otherwise harmonic) are a median 1.5% off, or 27 cm⁻¹, with 11 too high. 25 are within 6%, and the worst is 9% off. Of 24 differences of 20 cm⁻¹ or more between like bands, 19 have the right sign, and their median error is 60%. 2 more measured bands couldn't be matched with a calculated one. 1 hadn't finished, and couldn't turn the verdict. That missed our marks, which were a median of 2.5%, nine in ten within 6%, four signs in five, and differences to 50%.", "Intensities weren't checked on surfaces. In 21 measured bands of 8 small gases, r²SCAN+rVV10's are a median 18% off, and lie between 0.7 and 1.6 times the measured ones, which are themselves unsure by 10 to 20%.", "On 10 structures, letting one more shell of atoms move moved the bands above 1200 cm⁻¹ by a median of under 0.1% (at most 0.9%), and moved or split the lower ones by a median 0.7% (at most 7.4%). The former's intensities of over 10 km/mol changed by a median of under 1% (at most 87%).", "On 10 structures, a cutoff of 800 eV with finer grids (or on a metal a finer k-mesh and semicore shells) moved the bands above 1200 cm⁻¹ by a median 0.4% (at most 0.9%), and moved or split the lower ones by a median 0.2% (at most 2.1%). The former's intensities of over 10 km/mol changed by a median 3% (at most 25%).", "Wavenumbers are unscaled, and are for this one structure at rest, with its periodic images moving in phase. Overtones, Fermi resonances, line widths, temperature, other conformers and sites, and coupling to groups that are held are all left out."], "on_this_surface": {"moving_atoms": "Hf₃H₆O₆", "modes_given": "21 of 45", "bands": [{"assignment": "O–H stretch of OH on Hf", "at": "O121 O122 O123", "modes": 3, "harmonic_per_cm": {"r²SCAN+rVV10": 3814, "rev-vdW-DF2": 3684, "PBEsol": 3703}, "with_anharmonicity_per_cm": 3627, "harmonic_with_D_per_cm": 2775, "normal_intensity_km_per_mol": {"r²SCAN+rVV10": 40, "rev-vdW-DF2": 35, "PBEsol": 32}, "in_plane_intensity_km_per_mol": {"PBEsol": 30}, "bond_Å": {"r²SCAN+rVV10": 0.961, "rev-vdW-DF2": 0.972, "PBEsol": 0.972}, "force_constant_eV_per_Å2": 49.7}, {"assignment": "O–H stretch of hydrogen-bonded OH on two Hf", "at": "O115 O116 O117", "modes": 3, "harmonic_per_cm": {"r²SCAN+rVV10": 3112, "rev-vdW-DF2": 2946, "PBEsol": 2682}, "range_per_cm": [3112, 3117], "with_anharmonicity_per_cm": 2811, "harmonic_with_D_per_cm": 2270, "normal_intensity_km_per_mol": {"r²SCAN+rVV10": 120, "rev-vdW-DF2": 110, "PBEsol": 140}, "in_plane_intensity_km_per_mol": {"PBEsol": 7500}, "bond_Å": {"r²SCAN+rVV10": 0.997, "rev-vdW-DF2": 1.012, "PBEsol": 1.03}, "force_constant_eV_per_Å2": 34.0, "hydrogen_bond": "1.73 Å from H to O"}, {"assignment": "bend of OH on two Hf", "at": "O115 O116 O117", "modes": 3, "harmonic_per_cm": {"r²SCAN+rVV10": 1088, "rev-vdW-DF2": 1079, "PBEsol": 1145}, "harmonic_with_D_per_cm": 789, "normal_intensity_km_per_mol": {"r²SCAN+rVV10": 1.8, "rev-vdW-DF2": 0.7, "PBEsol": 0.0}, "in_plane_intensity_km_per_mol": {"PBEsol": 360}}, {"assignment": "bend of OH on two Hf", "at": "O115 O116 O117", "modes": 3, "harmonic_per_cm": {"r²SCAN+rVV10": 944, "rev-vdW-DF2": 948, "PBEsol": 1024}, "harmonic_with_D_per_cm": 689, "normal_intensity_km_per_mol": {"r²SCAN+rVV10": 110, "rev-vdW-DF2": 93, "PBEsol": 78}, "in_plane_intensity_km_per_mol": {"PBEsol": 470}}, {"assignment": "bend of OH on Hf", "at": "O121 O122 O123", "modes": 3, "harmonic_per_cm": {"r²SCAN+rVV10": 693, "rev-vdW-DF2": 681, "PBEsol": 688}, "normal_intensity_km_per_mol": {"r²SCAN+rVV10": 87, "rev-vdW-DF2": 74, "PBEsol": 60}, "in_plane_intensity_km_per_mol": {"PBEsol": 260}}, {"assignment": "Hf–O stretch of OH on Hf", "at": "O121 O122 O123", "modes": 3, "harmonic_per_cm": {"r²SCAN+rVV10": 542, "rev-vdW-DF2": 517, "PBEsol": 512}, "range_per_cm": [535, 542], "normal_intensity_km_per_mol": {"r²SCAN+rVV10": 160, "rev-vdW-DF2": 78, "PBEsol": 57}, "in_plane_intensity_km_per_mol": {"PBEsol": 94}, "bond_Å": {"r²SCAN+rVV10": 2.036, "rev-vdW-DF2": 2.05, "PBEsol": 2.049}, "force_constant_eV_per_Å2": 12.6}, {"assignment": "torsion of OH on Hf", "at": "O121 O122 O123", "share_percent": 68, "mixed_with": "Hf–O stretch of OH on Hf (17%)", "modes": 3, "harmonic_per_cm": {"r²SCAN+rVV10": 533, "rev-vdW-DF2": 531, "PBEsol": 544}, "range_per_cm": [527, 533], "harmonic_with_D_per_cm": 402, "normal_intensity_km_per_mol": {"r²SCAN+rVV10": 19, "rev-vdW-DF2": 100, "PBEsol": 150}, "in_plane_intensity_km_per_mol": {"PBEsol": 99}}], "strongest_left_out_for_their_coupling": ["antisymmetric Hf–O stretch of OH on two Hf", "symmetric Hf–O stretch of OH on two Hf"], "agreement": "rev-vdW-DF2's wavenumbers lie a mean 2.3% below r²SCAN+rVV10's, and it agrees on the order of 3 of 3 pairs of bands 20 to 200 cm⁻¹ apart. PBEsol's wavenumbers lie a mean 1.0% below r²SCAN+rVV10's, and it agrees on the order of 3 of 3 pairs of bands 20 to 200 cm⁻¹ apart.", "positions_Å": "Hf97 -3.62 9.28 13.55; Hf98 -2.30 23.99 13.55; Hf99 -2.96 16.64 13.55; O115 -5.19 6.40 14.84; O116 -3.87 21.11 14.84; O117 -4.53 13.75 14.84; H118 -4.68 7.15 15.24; H119 -3.36 21.86 15.24; H120 -4.02 14.51 15.24; O121 -3.91 8.69 15.47; O122 -2.59 23.40 15.47; O123 -3.25 16.04 15.47; H124 -3.13 8.65 16.02; H125 -1.81 23.36 16.02; H126 -2.47 16.00 16.02"}, "run_times": ["r²SCAN+rVV10 relaxation in VASP, after a rough warm-up in PBEsol, 2 runs (126 atoms): 1,422 to 6,882 s each on 32 vCPUs (AMD EPYC).", "r²SCAN+rVV10 force constants and dipole derivatives by finite differences in VASP, after a rough warm-up in PBEsol, 2 runs (126 atoms): 7,039 to 9,030 s each on 32 vCPUs (AMD EPYC).", "rev-vdW-DF2 relaxation in VASP, after a rough warm-up in PBEsol (126 atoms): 12,922 s on 16 vCPUs (Intel Xeon).", "rev-vdW-DF2 force constants and dipole derivatives by finite differences in VASP, after a rough warm-up in PBEsol, 2 runs (126 atoms): 3,843 to 6,357 s each on 16 vCPUs (AMD EPYC, Intel Xeon).", "PBEsol relaxation in VASP, after a rough warm-up in PBEsol, 2 runs (126 atoms): 642 to 6,616 s each on 16 vCPUs (AMD EPYC, Intel Xeon).", "PBEsol force constants and dipole derivatives by finite differences in VASP, after a rough warm-up in PBEsol, 2 runs (126 atoms): 2,303 to 3,698 s each on 16 vCPUs (AMD EPYC).", "PBEsol Born charges by perturbation theory in VASP, after a rough warm-up in PBEsol (126 atoms): 4,155 s on 16 vCPUs (AMD EPYC)."]}